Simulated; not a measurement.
{"formula": "TlTiVCl6", "space_group": "C2/c", "property": "magnetic ground state among collinear orders", "method": {"name": "r²SCAN+U+rVV10 (U = 1.4 eV on Ti and 1 eV on V)", "program": "dft", "known_error": "On oxides and halides with a U in our tests, it told rightly whether a magnet has a net moment or is an antiferromagnet in 158 of 184, missed measured ordered moments by 0.3 μB on average, and gave an order to 10 of 11 that really have none. Its competing phases and elements may have used any of our builds. Put on one zero, their energies agreed within 0.13 meV per atom in nine of ten, but about one magnetic run in fifty ended in another state."}, "notes": ["The moments are spins alone, and a site's is that within a sphere whose radius is about 0.4 of its atom's shortest bond.", "The values with spin–orbit coupling rest on a further run, with no atom moved and the spins started along c. All the others leave it out.", "The crystal's structure is within 0.1 Å of space group P-31c.", "In our tests on five chlorides and bromides, the gap in r²SCAN with a U was up to 1.5 eV too narrow.", "With a U, an order of the d orbitals can distort a crystal far more than it really does."], "caution": "Some of these results are doubtful; see the notes after them.", "structure": {"cell": {"a": 6.391, "b": 11.062, "c": 13.928, "beta": 90.04}, "sites": [["Tl", "4a", 0, 0, 0], ["Ti", "4e", 0, 0.3342, 0.25], ["V", "4e", 0, 0.6686, 0.25], ["Cl", "8f", 0.1322, 0.4985, 0.35], ["Cl", "8f", 0.1786, 0.1865, 0.3497], ["Cl", "8f", 0.188, 0.1831, 0.8517]], "relaxed_in": "r²SCAN+U+rVV10 (U = 1.4 eV on Ti and 1 eV on V)", "starting_structure": "a calculated one from the Alexandria database"}, "values": {"magnetic_order": "antiferromagnetic", "kind_of_order_is_decided_in_this_method": true, "net_moment_μB_per_formula_unit": 0.0, "site_moments_μB": {"Ti": [0.86, -0.86], "V": [2.47, -2.47]}, "with_spin_orbit": {"sizes_of_spin_moments_μB": {"Ti": 0.86, "V": 2.47}}, "without_it_on_the_same_k_points": {"sizes_of_spin_moments_μB": {"Ti": 0.86, "V": 2.47}}, "list_of_orders": [{"order": "the ground state's order (spins opposed in none of the Ti–V pairs at 3.68 Å, all at 3.71 Å and none at 6.94 Å)", "energy_meV_per_magnetic_atom": -1.4}, {"order": "spins opposed in none of the Ti–V pairs at 3.68 Å, all at 3.71 Å and half at 6.94 Å", "energy_meV_per_magnetic_atom": -1.3}, {"order": "spins opposed in none of the Ti–V pairs at 3.68 Å, all at 3.71 Å and all at 6.94 Å", "energy_meV_per_magnetic_atom": -1.3}, {"order": "parallel spins", "energy_meV_per_magnetic_atom": 0}, {"order": "spins opposed in all of the Ti–V pairs at 3.68 Å, all at 3.71 Å and none at 6.94 Å", "energy_meV_per_magnetic_atom": 4.8}]}, "ground_state": {"method": "r²SCAN+U+rVV10", "program": "dft", "energy_above_hull_meV_per_atom": 28}, "notes_on_the_results": {"notes": ["By their coarse meshes of k-points, the list's energies can be several meV off.", "The crystal's relaxation began in space group P-31c with 18 atoms in the primitive cell, and didn't keep that symmetry.", "Spins are parallel out to 3.68 Å, and opposed in all of the Ti–V pairs at 3.70 Å. The spins form (010) layers 1.8 to 3.7 Å apart, two up and two down.", "This is the lowest state found from 20 collinear starts. The list's distances and energies, per Ti or V atom, are from rougher runs with fewer k-points, on the structure relaxed from parallel spins. With the two compared states relaxed and with the full k-points, this state lies 1.5 meV per Ti or V atom below parallel spins. The list leaves out further states, from +0.1 up.", "The electrons with a U may settle in several states, and this is the lowest that a search found in this cell. The orbitals with a U have less symmetry than the starting structure, and the atoms were free to follow."]}}